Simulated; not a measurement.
{"formula": "Ti3TaS8", "space_group": "R-3m", "property": "electric field gradients and quadrupole couplings", "method": {"name": "r²SCAN+rVV10", "program": "dft", "known_error": "In our tests on 74 crystals, 83 quadrupole couplings of various elements lay typically 10% from the measured ones, and within 25% four times in five, though small ones can be far off."}, "notes": ["The gradients are for atoms at rest. Vzz is the tensor's principal value of largest size. A coupling is the size of eQVzz/h, for the isotope's tabulated quadrupole moment Q (Stone, IAEA, INDC(NDS)-0833, 2021). A site's number counts its element's sites in the structure's order.", "Spin–orbit coupling is left out, which can move the gradients at and beside Ta. In our tests it moved some heavy elements' by next to nothing, and Bi's in Bi₂Se₃ by over half."], "caution": "Some of these results are doubtful; see the notes after them.", "structure": {"cell": {"a": 6.799, "c": 17.841}, "sites": [["Ti", "9d", 0.5, 0, 0.5], ["Ta", "3b", 0, 0, 0.5], ["S", "6c", 0, 0, 0.2459], ["S", "18h", 0.1659, 0.8341, 0.0857]], "relaxed_in": "r²SCAN+rVV10", "starting_structure": "a guess, made by putting other elements into a known structure and scaling its cell"}, "values": {"sites": {"Ti": {"Vzz_1e21_V_per_m2": -2.38, "asymmetry": 0.47, "Vzz_axis": "along c", "isotope": "49Ti", "quadrupole_coupling_size_MHz": 14.2, "highest_NQR_line_MHz": 2.97}, "Ta": {"Vzz_1e21_V_per_m2": -11.0, "asymmetry": 0.01, "isotope": "181Ta", "quadrupole_coupling_size_MHz": 845, "highest_NQR_line_MHz": 181}, "S1": {"Vzz_1e21_V_per_m2": -1.49, "asymmetry": 0.01, "isotope": "33S", "quadrupole_coupling_size_MHz": 2.5, "highest_NQR_line_MHz": 1.25}, "S2": {"Vzz_1e21_V_per_m2": -1.48, "asymmetry": 0.22, "isotope": "33S", "quadrupole_coupling_size_MHz": 2.49, "highest_NQR_line_MHz": 1.25}}}, "ground_state": {"method": "r²SCAN+rVV10", "program": "dft", "energy_above_hull_meV_per_atom": 7, "magnetic_order": "none"}, "notes_on_the_results": {"notes": ["At Ta, S1 and S2, a coarser mesh of k-points may change the gradient by up to a quarter, or by 0.04 × 10²¹ V/m² where it is small.", "The remaining notes are on the crystal's structure and ground state.", "The crystal's relaxation began in space group C2/m with 12 atoms in the primitive cell, and ended within 0.03 Å of the higher symmetry of space group R-3m."]}, "run_times": {"this_property": ["r²SCAN+rVV10 single point with electric field gradients, 2 runs (12 atoms): 15 s (384 k-points) and 19 s (800 k-points) on 16 vCPUs (AMD EPYC)."]}}